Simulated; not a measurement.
{"formula": "AgCu3F9", "space_group": "P2_1", "property": "orbital make-up of the electronic states", "method": {"name": "r²SCAN+U (U = 3 eV on Cu), with Löwdin's projections of the states", "program": "our DFT code", "known_error": "In our tests on eleven compounds of Cr to Ni, VASP's U, which acts on other orbitals than our DFT code's, gave the d states 1 to 9 points more of the valence edge, in one made the lowest empty state another band's, and moved the d states' centre up by up to 0.4 eV and the anion's p down by up to 0.6 in the five where those were compared, while another choice of orbitals often changes a share by 10 to 60% of itself."}, "notes": ["Our DFT code projects the states on free atoms' orbitals, made orthogonal by Löwdin's method, and our own script averages over energy, so counts and shares are approximate.", "A shell's centre is the mean energy of the middle 80% of its filled states, over all its element's atoms, and its marks are the means around their 10% and 90% points. Its count includes its share of the bonds, so a formally empty shell has one too.", "What a shell has below the lowest energy that is counted, as in the 2s bands of N, O and F, is left out, so its count can be short.", "Energies are from the valence-band top, and states are counted down to −12 eV. A shell may have gaps between its marks, so its centre is a mean and needn't be a level. Weight in a distant band can pull a mark far out, and the centre too.", "The U lowers the filled states of the shell that it acts on and raises the empty ones, so these figures depend on its size.", "The shares of the highest filled and the lowest empty state are means over any states that are degenerate with them. Those within 0.3 eV can differ, since a flatter band nearby can outweigh that state.", "The rest of the states lies in shells that aren't named, such as most elements' outer s, or in no orbital, as between the atoms. Most metals' empty p shells aren't projected on, so their neighbours' counts and shares take in part of that weight.", "The remaining notes are on the crystal's structure and ground state.", "r²SCAN+U can choose the wrong magnetic order, or give one to a crystal that really has none.", "Where Cu is beyond divalent, the gap and the moments can be false: r²SCAN with a U gave both to LaCuO₃, whose films are paramagnetic metals (Wang et al., arXiv:2504.07369, 2025)."], "caution": "The crystal's structure or ground state is in some doubt; see the notes after the results.", "values": {"filled_shells": {"Ag 4d": {"electrons_per_atom": 9.3, "centre_eV": -2.09, "lower_mark_eV": -4.7, "upper_mark_eV": -0.5}, "Cu 3d": {"electrons_per_atom": 8.9, "centre_eV": -3.71, "lower_mark_eV": -6.3, "upper_mark_eV": -1.1}, "F 2p": {"electrons_per_atom": 5.7, "centre_eV": -2.97, "lower_mark_eV": -5.4, "upper_mark_eV": -1.1}}, "shares_within_0.3_eV_of_the_valence_band_top_percent": {"F 2p": 43, "Cu 3d": 34, "Ag 4d": 21, "the rest": 2}, "shares_within_0.3_eV_of_the_conduction_band_bottom_percent": {"Ag 4d": 55, "F 2p": 36, "Cu 3d": 7, "the rest": 2}, "shares_of_the_highest_filled_state_percent": {"F 2p": 44, "Ag 4d": 28, "Cu 3d": 27, "the rest": 1}, "shares_of_the_lowest_empty_state_percent": {"Ag 4d": 59, "F 2p": 35, "Cu 3d": 4, "the rest": 2}}, "structure": {"cell": {"a": 5.317, "b": 7.315, "c": 8.084, "beta": 97.38}, "sites": [["Ag", "2a", 0.0487, 0, 0.4171], ["Cu", "2a", 0.0015, 0.7204, 0.0042], ["Cu", "2a", 0.4637, 0.2166, 0.6922], ["Cu", "2a", 0.4656, 0.722, 0.6949], ["F", "2a", 0.1014, 0.9698, 0.979], ["F", "2a", 0.1221, 0.2801, 0.7949], ["F", "2a", 0.1326, 0.66, 0.8017], ["F", "2a", 0.2516, 0.6511, 0.4956], ["F", "2a", 0.276, 0.2805, 0.4838], ["F", "2a", 0.3192, 0.2772, 0.1146], ["F", "2a", 0.3193, 0.9738, 0.6548], ["F", "2a", 0.3229, 0.658, 0.115], ["F", "2a", 0.3838, 0.9598, 0.3038]], "relaxed_in": "r²SCAN+U (U = 3 eV on Cu)", "starting_structure": "a calculated one from the Alexandria database"}, "ground_state": {"method": "r²SCAN+U", "program": "our DFT code", "energy_above_hull_meV_per_atom": 49, "magnetic_order": "antiferromagnetic"}, "notes_on_the_results": {"notes": ["The remaining notes are on the crystal's structure and ground state.", "The crystal's relaxation began in space group P2_1/m with 26 atoms in the primitive cell, and didn't keep that symmetry.", "The electrons with a U may settle in several states, and this is the lowest that a search found in this cell.", "The crystal has moments on Ag, which has no U, and in our tests on such compounds the gap in r²SCAN+U was typically a third of HSE06's."]}, "run_times": {"this_property": ["Our DFT code, r²SCAN+U single point with density of states (52 atoms, 48 k-points, 336-point k-mesh for the density of states, spin-polarised): 8.3 min on 16 vCPUs (AMD EPYC)."]}}